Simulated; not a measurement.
{"formula": "Mn2Si2O7", "space_group": "C2/m", "property": "magnetic ordering temperature, exchange couplings and magnons", "method": {"name": "r²SCAN+U (U = 1.7 eV on Mn) fit to collinear orders' energies, with a classical Monte Carlo", "program": "The DFT code and UppASD 6.0.2", "known_error": "On oxides and fluorides with a U it was mostly too low, and came within a quarter of the measured ordering temperature for 7 of 9 in our first test but only 1 of 11 in a second, where it gave 0.1 to 2 times the measured one, and it was far too high for a ferromagnetic iodide."}, "notes": ["The couplings are from the energies of collinear orders, with the relaxed crystal held. 20 runs were made, in cells of up to 22 atoms. The k-meshes have 40 to 80 points.", "The magnons are from linear spin-wave theory without anisotropy.", "The Curie–Weiss temperature is much rougher than an ordering temperature, and can have the wrong sign where couplings compete.", "A coupling's neighbours are the number of such pairs that an atom of its first site has, on average.", "With the same couplings, quantum spins S would have mean-field and Curie–Weiss temperatures (S + 1)/S times as large as these classical ones.", "With a U the couplings and magnons may still be too strong. Classical spins order too low, which can hide that in the temperature.", "The remaining notes are on the crystal's structure and ground state.", "In our tests on oxides, the gap in r²SCAN with a U missed measured ones by 0.5 eV on average, and was about as often too wide as too narrow.", "r²SCAN+U can choose the wrong magnetic order, or give one to a crystal that really has none."], "caution": "Some of these results are doubtful; see the notes after them.", "structure": {"cell": {"a": 6.753, "b": 8.069, "c": 4.753, "beta": 109.55}, "sites": [["Mn", "4g", 0, 0.3133, 0], ["Si", "4i", 0.2042, 0, 0.4037], ["O", "2c", 0, 0, 0.5], ["O", "4i", 0.3983, 0, 0.7264], ["O", "8j", 0.2112, 0.1644, 0.2125]], "relaxed_in": "r²SCAN+U (U = 1.7 eV on Mn)", "starting_structure": "a calculated one from the Open Quantum Materials Database"}, "values": {"neel_temperature_K": 32, "mean_field_temperature_K": 49, "curie_weiss_temperature_K": -25, "model_keeps_the_order": true, "magnon_bandwidth_meV": 7.1, "fastest_magnon_speed_km_per_s": 3.2, "slowest_magnon_speed_km_per_s": 0.99, "mean_spins_with_what_they_induce_μB": {"Mn": 4.0}, "chief_couplings": [{"pair": "Mn–Mn", "distance_Å": 3.01, "neighbours": 1, "spins": "opposed", "J_meV": -4.55}, {"pair": "Mn–Mn", "distance_Å": 3.53, "neighbours": 2, "spins": "opposed", "J_meV": -0.91}, {"pair": "Mn–Mn", "distance_Å": 4.93, "neighbours": 2, "spins": "opposed", "J_meV": 0.37}, {"pair": "Mn–Mn", "distance_Å": 5.06, "neighbours": 1, "spins": "opposed", "J_meV": -3.73}, {"pair": "Mn–Mn", "distance_Å": 5.26, "neighbours": 4, "spins": "parallel", "J_meV": 0.1}, {"pair": "Mn–Mn", "distance_Å": 5.63, "neighbours": 2, "spins": "opposed", "J_meV": -0.1}, {"pair": "Mn–Mn", "distance_Å": 6.29, "neighbours": 4, "spins": "parallel", "J_meV": 0.7}, {"pair": "Mn–Mn", "distance_Å": 6.75, "neighbours": 2, "spins": "parallel", "J_meV": -0.07}]}, "ground_state": {"method": "r²SCAN+U", "program": "dft", "energy_above_hull_meV_per_atom": 56, "magnetic_order": "antiferromagnetic"}, "notes_on_the_results": {"notes": ["They are fitted to E = −Σ J e·e over pairs of unit vectors, so a positive J favours parallel spins. There are 11 couplings, out to 6.9 Å, which take in those of longer bonds. Of the couplings, 3 are too small to tell from none, and taken as none. The fit has no separate term for one bond within that reach, at 6.77 Å, so its coupling is either missing or taken in by others. The fit misses the energies by 0.02 meV per spin, where those energies span 13 meV per spin.", "All of one atom's couplings add up to: Mn +12.6 meV. In such a sum each counts as positive where it favours this order. In the model, parallel spins lie 9.6 meV per spin above this order, with the structure held.", "In the model this order is stable against every small turn, so no spiral, canting or other order lies lower.", "The remaining notes are on the crystal's structure and ground state.", "In rougher runs, whose k-points may differ, another magnetic order lies only 2.0 meV per Mn above the one that is given, and has a gap in r²SCAN+U that is about 0.6 eV narrower."]}, "run_times": {"this_property": ["r²SCAN+U single point, 13 runs (spin-polarised): from 15 s (11 atoms, 80 k-points) to 41 s (22 atoms, 40 k-points) on 4 vCPUs (AMD EPYC), summing to 5.8 min.", "r²SCAN+U single point, 7 runs (22 atoms, spin-polarised): from 9 s to 14 s (both of those: 48 k-points) on 16 vCPUs (AMD EPYC), summing to 78 s.", "UppASD, classical Heisenberg Monte Carlo temperature scan with the model's ground state and spin waves (2 spins and 18 couplings per cell, supercells of some thousands of spins): 22 s on 16 vCPUs (AMD EPYC).", "Together these used 50 vCPU-minutes."]}}